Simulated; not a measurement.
{"formula": "Sr3CoPtO6", "space_group": "C2/c", "property": "infrared spectrum", "method": {"name": "r²SCAN+U (U = 2.3 eV on Co), from the harmonic vibrations at Γ and the Born charges, with those charges from Berry phases, and with the electronic permittivity in HSE06", "program": "dft", "known_error": "In our tests of r²SCAN on 200 measured infrared and Raman lines of 41 crystals, half of the frequencies were within 1.6% and nine in ten within 7%, soft ones worst, but no intensity was compared with a measurement; none of those tests was on a magnet."}, "notes": ["By symmetry, the optical modes are 14Ag + 16Bg, seen in Raman spectra alone; and 16Au + 17Bu, seen in infrared spectra alone.", "Only a few kinds of bond are examined in naming a mode's motion, so it may also stretch others.", "The lines are at their harmonic, transverse frequencies, and a negative one is imaginary. Stability away from Γ wasn't calculated. Intensities are areas, averaged over directions and for a mole of the formula as it's written. A relative one has the largest as 100, and is null where symmetry forbids the line. Brackets give the direction of the field that is absorbed. Only the main shares of the kinetic energy are given.", "The values leave out spin–orbit coupling.", "The remaining notes are on the crystal's structure and ground state.", "In our tests on oxides, the gap in r²SCAN with a U missed measured ones by 0.5 eV on average, and was about as often too wide as too narrow.", "r²SCAN+U can choose the wrong magnetic order, or give one to a crystal that really has none.", "With a U, an order of the d orbitals can distort a crystal far more than it really does."], "caution": "Some of these results are doubtful; see the notes after them.", "structure": {"cell": {"a": 9.334, "b": 9.603, "c": 6.679, "beta": 92.2}, "sites": [["Sr", "4e", 0, 0.1129, 0.25], ["Sr", "8f", 0.1836, 0.4312, 0.3859], ["Co", "4e", 0, 0.746, 0.25], ["Pt", "4c", 0.25, 0.25, 0], ["O", "8f", 0.0589, 0.3453, 0.0355], ["O", "8f", 0.1269, 0.0873, 0.9058], ["O", "8f", 0.2234, 0.3158, 0.7131]], "relaxed_in": "r²SCAN+U (U = 2.3 eV on Co)", "starting_structure": "a calculated one from the Materials Cloud three-dimensional crystals database, as copied in the data set Massive Atomic Diversity"}, "values": {"infrared_active_lines": 33, "strongest_line_cm-1": null, "as_calculated_for_the_unstable_structure": {"strongest_line_cm-1": 537, "its_intensity_km_per_mol": 798, "total_intensity_km_per_mol": 6194, "highest_polar_longitudinal_frequency_cm-1": 648, "lines": [{"frequency_cm-1": -71, "symmetry": "Bg", "relative_intensity": null, "raman_active": true, "kinetic_energy": "Co 53%, Sr 29%, O 18%"}, {"frequency_cm-1": -55, "symmetry": "Bu (⊥ b)", "relative_intensity": 41, "raman_active": false, "kinetic_energy": "Co 64%, Pt 17%"}, {"frequency_cm-1": 117, "symmetry": "Au (∥ b)", "relative_intensity": 0, "raman_active": false, "kinetic_energy": "Sr 93%"}, {"frequency_cm-1": 118, "symmetry": "Ag", "relative_intensity": null, "raman_active": true, "kinetic_energy": "Sr 70%, Co 27%"}, {"frequency_cm-1": 118, "symmetry": "Bg", "relative_intensity": null, "raman_active": true, "kinetic_energy": "Sr 98%"}, {"frequency_cm-1": 119, "symmetry": "Bu (⊥ b)", "relative_intensity": 9, "raman_active": false, "kinetic_energy": "Sr 73%, Pt 18%"}, {"frequency_cm-1": 121, "symmetry": "Bu (⊥ b)", "relative_intensity": 3, "raman_active": false, "kinetic_energy": "Sr 90%"}, {"frequency_cm-1": 123, "symmetry": "Ag", "relative_intensity": null, "raman_active": true, "kinetic_energy": "Sr 96%"}, {"frequency_cm-1": 125, "symmetry": "Bg", "relative_intensity": null, "raman_active": true, "kinetic_energy": "Sr 98%"}, {"frequency_cm-1": 127, "symmetry": "Au (∥ b)", "relative_intensity": 0, "raman_active": false, "kinetic_energy": "Pt 72%"}, {"frequency_cm-1": 128, "symmetry": "Bu (⊥ b)", "relative_intensity": 2, "raman_active": false, "kinetic_energy": "Pt 72%"}, {"frequency_cm-1": 129, "symmetry": "Ag", "relative_intensity": null, "raman_active": true, "kinetic_energy": "Sr 67%, Co 26%"}, {"frequency_cm-1": 135, "symmetry": "Bu (⊥ b)", "relative_intensity": 6, "raman_active": false, "kinetic_energy": "Sr 84%"}, {"frequency_cm-1": 147, "symmetry": "Au (∥ b)", "relative_intensity": 19, "raman_active": false, "kinetic_energy": "Co 51%, Pt 29%, Sr 15%"}, {"frequency_cm-1": 159, "symmetry": "Au (∥ b)", "relative_intensity": 0, "raman_active": false, "kinetic_energy": "Sr 51%, Pt 41%"}, {"frequency_cm-1": 159, "symmetry": "Bg", "relative_intensity": null, "raman_active": true, "kinetic_energy": "Sr 77%, Co 17%"}, {"frequency_cm-1": 161, "symmetry": "Ag", "relative_intensity": null, "raman_active": true, "kinetic_energy": "Sr 77%, Co 18%"}, {"frequency_cm-1": 168, "symmetry": "Bg", "relative_intensity": null, "raman_active": true, "kinetic_energy": "O 73%"}, {"frequency_cm-1": 169, "symmetry": "Bu (⊥ b)", "relative_intensity": 27, "raman_active": false, "kinetic_energy": "Sr 61%, Pt 21%"}, {"frequency_cm-1": 172, "symmetry": "Au (∥ b)", "relative_intensity": 24, "raman_active": false, "kinetic_energy": "Sr 50%, Co 35%"}, {"frequency_cm-1": 175, "symmetry": "Bg", "relative_intensity": null, "raman_active": true, "kinetic_energy": "Sr 88%"}, {"frequency_cm-1": 183, "symmetry": "Bu (⊥ b)", "relative_intensity": 14, "raman_active": false, "kinetic_energy": "Sr 85%"}, {"frequency_cm-1": 184, "symmetry": "Au (∥ b)", "relative_intensity": 12, "raman_active": false, "kinetic_energy": "Sr 82%"}, {"frequency_cm-1": 189, "symmetry": "Ag", "relative_intensity": null, "raman_active": true, "kinetic_energy": "Sr 50%, O 40%"}, {"frequency_cm-1": 192, "symmetry": "Au (∥ b)", "relative_intensity": 0, "raman_active": false, "kinetic_energy": "Sr 49%, Pt 42%"}, {"frequency_cm-1": 197, "symmetry": "Ag", "relative_intensity": null, "raman_active": true, "kinetic_energy": "O 85%", "motion": "stretches Co–O"}, {"frequency_cm-1": 199, "symmetry": "Bg", "relative_intensity": null, "raman_active": true, "kinetic_energy": "O 85%", "motion": "stretches Co–O"}, {"frequency_cm-1": 209, "symmetry": "Bg", "relative_intensity": null, "raman_active": true, "kinetic_energy": "O 91%"}, {"frequency_cm-1": 216, "symmetry": "Bg", "relative_intensity": null, "raman_active": true, "kinetic_energy": "Sr 66%, O 25%"}, {"frequency_cm-1": 226, "symmetry": "Ag", "relative_intensity": null, "raman_active": true, "kinetic_energy": "O 87%"}, {"frequency_cm-1": 234, "symmetry": "Ag", "relative_intensity": null, "raman_active": true, "kinetic_energy": "O 75%"}, {"frequency_cm-1": 244, "symmetry": "Bg", "relative_intensity": null, "raman_active": true, "kinetic_energy": "Co 67%, O 21%"}, {"frequency_cm-1": 271, "symmetry": "Bu (⊥ b)", "relative_intensity": 14, "raman_active": false, "kinetic_energy": "O 77%"}, {"frequency_cm-1": 275, "symmetry": "Bu (⊥ b)", "relative_intensity": 47, "raman_active": false, "kinetic_energy": "Co 64%, O 21%", "motion": "stretches Co–O"}, {"frequency_cm-1": 278, "symmetry": "Bu (⊥ b)", "relative_intensity": 5, "raman_active": false, "kinetic_energy": "O 90%"}, {"frequency_cm-1": 298, "symmetry": "Au (∥ b)", "relative_intensity": 1, "raman_active": false, "kinetic_energy": "O 97%", "motion": "stretches Co–O"}, {"frequency_cm-1": 307, "symmetry": "Au (∥ b)", "relative_intensity": 6, "raman_active": false, "kinetic_energy": "O 97%"}, {"frequency_cm-1": 311, "symmetry": "Bu (⊥ b)", "relative_intensity": 30, "raman_active": false, "kinetic_energy": "O 92%", "motion": "stretches Co–O"}, {"frequency_cm-1": 314, "symmetry": "Au (∥ b)", "relative_intensity": 36, "raman_active": false, "kinetic_energy": "O 92%", "motion": "stretches Co–O"}, {"frequency_cm-1": 331, "symmetry": "Bg", "relative_intensity": null, "raman_active": true, "kinetic_energy": "O 98%"}, {"frequency_cm-1": 334, "symmetry": "Bg", "relative_intensity": null, "raman_active": true, "kinetic_energy": "O 81%, Co 19%", "motion": "stretches Co–O"}, {"frequency_cm-1": 334, "symmetry": "Ag", "relative_intensity": null, "raman_active": true, "kinetic_energy": "O 99%"}, {"frequency_cm-1": 363, "symmetry": "Ag", "relative_intensity": null, "raman_active": true, "kinetic_energy": "O 98%"}, {"frequency_cm-1": 364, "symmetry": "Bg", "relative_intensity": null, "raman_active": true, "kinetic_energy": "O 99%"}, {"frequency_cm-1": 369, "symmetry": "Bu (⊥ b)", "relative_intensity": 0, "raman_active": false, "kinetic_energy": "O 96%"}, {"frequency_cm-1": 370, "symmetry": "Au (∥ b)", "relative_intensity": 0, "raman_active": false, "kinetic_energy": "O 96%"}, {"frequency_cm-1": 371, "symmetry": "Bu (⊥ b)", "relative_intensity": 62, "raman_active": false, "kinetic_energy": "O 87%", "motion": "stretches Co–O"}, {"frequency_cm-1": 382, "symmetry": "Bu (⊥ b)", "relative_intensity": 20, "raman_active": false, "kinetic_energy": "O 93%"}, {"frequency_cm-1": 384, "symmetry": "Au (∥ b)", "relative_intensity": 18, "raman_active": false, "kinetic_energy": "O 93%"}, {"frequency_cm-1": 425, "symmetry": "Ag", "relative_intensity": null, "raman_active": true, "kinetic_energy": "O 100%", "motion": "stretches Co–O"}, {"frequency_cm-1": 469, "symmetry": "Au (∥ b)", "relative_intensity": 0, "raman_active": false, "kinetic_energy": "O 95%", "motion": "stretches Co–O"}, {"frequency_cm-1": 533, "symmetry": "Bu (⊥ b)", "relative_intensity": 81, "raman_active": false, "kinetic_energy": "O 87%", "motion": "stretches Pt–O"}, {"frequency_cm-1": 535, "symmetry": "Au (∥ b)", "relative_intensity": 17, "raman_active": false, "kinetic_energy": "O 88%", "motion": "stretches Pt–O"}, {"frequency_cm-1": 537, "symmetry": "Bu (⊥ b)", "relative_intensity": 100, "raman_active": false, "kinetic_energy": "O 87%", "motion": "stretches Pt–O"}, {"frequency_cm-1": 567, "symmetry": "Au (∥ b)", "relative_intensity": 58, "raman_active": false, "kinetic_energy": "O 90%", "motion": "stretches Pt–O"}, {"frequency_cm-1": 572, "symmetry": "Bu (⊥ b)", "relative_intensity": 85, "raman_active": false, "kinetic_energy": "O 90%", "motion": "stretches Pt–O"}, {"frequency_cm-1": 573, "symmetry": "Au (∥ b)", "relative_intensity": 37, "raman_active": false, "kinetic_energy": "O 89%", "motion": "stretches Pt–O"}, {"frequency_cm-1": 604, "symmetry": "Ag", "relative_intensity": null, "raman_active": true, "kinetic_energy": "O 100%", "motion": "stretches Pt–O"}, {"frequency_cm-1": 604, "symmetry": "Bg", "relative_intensity": null, "raman_active": true, "kinetic_energy": "O 100%", "motion": "stretches Pt–O"}, {"frequency_cm-1": 619, "symmetry": "Bg", "relative_intensity": null, "raman_active": true, "kinetic_energy": "O 100%", "motion": "stretches Pt–O"}, {"frequency_cm-1": 619, "symmetry": "Ag", "relative_intensity": null, "raman_active": true, "kinetic_energy": "O 100%", "motion": "stretches Pt–O"}, {"frequency_cm-1": 627, "symmetry": "Bg", "relative_intensity": null, "raman_active": true, "kinetic_energy": "O 99%", "motion": "stretches Pt–O"}, {"frequency_cm-1": 636, "symmetry": "Ag", "relative_intensity": null, "raman_active": true, "kinetic_energy": "O 100%", "motion": "stretches Pt–O"}]}}, "ground_state": {"method": "r²SCAN+U", "program": "dft", "energy_above_hull_meV_per_atom": 0, "magnetic_order": "ferromagnetic", "kind_of_order_is_decided_in_this_method": false}, "notes_on_the_results": {"notes": ["The field's k-mesh was a little too coarse. So HSE06's response is corrected by half of the change that PBEsol+U shows from that mesh to a converged one, since HSE06's electronic permittivity changed by about that share in our tests. Uncorrected, the mean electronic permittivity is 4.18. In our tests HSE06's electronic permittivity was 5% below the measured one in MnO, and 7 to 25% below PBEsol+U's in four oxides.", "The second strongest line, at 572 cm⁻¹, is 85% as strong as the strongest, so a small error could make them change places. No line or strength counts as a value, since the structure is unstable.", "The Born charges, as means over directions and each element's atoms, are 2.69 for Sr, 2.18 for Co, 2.16 for Pt and −2.07 for O. A line's dipole needn't follow from the mean Born charges, since their principal values run from 2.20 to 3.18 for Sr, from 1.25 to 3.28 for Co, from 1.60 to 3.06 for Pt and from −2.92 to −1.40 for O.", "An imaginary frequency means that in r²SCAN+U the crystal would distort along that vibration. Moving the atoms along the vibration at 71i cm⁻¹ would lower the space group to P-1.", "The remaining notes are on the crystal's structure and ground state.", "The crystal's relaxation began in space group R-3c with 22 atoms in the primitive cell, and didn't keep that symmetry.", "The magnetic order is undecided, since the lowest states are too close to rank with confidence.", "The gap depends on the order: in r²SCAN+U and on the same k-points, another state, with opposed spins and no net moment, has a gap that is 0.17 eV wider."]}, "run_times": {"this_property": ["r²SCAN+U finite-difference Γ-point phonons with their ground state (22 atoms, 48 k-points, spin-polarised): 40 min on 16 vCPUs (AMD EPYC).", "r²SCAN+U single point with Berry-phase polarisation, 34 runs (22 atoms, 5×5×5 k-mesh, spin-polarised): 23 s to 2.4 min each on 16 vCPUs (AMD EPYC), summing to 58 min.", "HSE06 single point (22 atoms, 16 k-points, spin-polarised): 3.5 min on 16 vCPUs (AMD EPYC).", "HSE06 DFPT permittivity and Born charges with their ground state (22 atoms, 16 k-points, spin-polarised): 43 min on 32 vCPUs (AMD EPYC).", "PBEsol+U single point, 2 runs (22 atoms, 32 k-points, spin-polarised): 20 to 33 s each on 4 vCPUs (AMD EPYC).", "PBEsol+U search for the lowest filling of the orbitals, 2 runs (22 atoms, 12 k-points, spin-polarised, light settings): 10 s to 3.6 min each on 4 vCPUs (AMD EPYC).", "PBEsol+U single point (22 atoms, 128 k-points, spin-polarised): 17 s on 16 vCPUs (AMD EPYC).", "PBEsol+U single point, 2 runs (22 atoms, 16 k-points, spin-polarised, light settings): 12 to 15 s each on 4 vCPUs (AMD EPYC).", "PBEsol+U single point with band energies, 2 runs (22 atoms, 128 k-points, spin-polarised): 20 s (bands at 33 k-points) and 30 s (bands at 76 k-points) on 16 vCPUs (AMD EPYC).", "PBEsol+U DFPT permittivity and Born charges with their ground state, 2 runs (22 atoms, spin-polarised): 2.9 min (16 k-points) and 5.1 min (48 k-points, 6×6×6 k-mesh for the field's response in a reduced basis) on 16 vCPUs (AMD EPYC).", "Together these used 53 vCPU-hours."]}}